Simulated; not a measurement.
{"film": "amorphous In–Ga–Zn oxide (In:Ga:Zn = 1:2:1)", "defect": "one Cl in place of an O", "series": "Cl atoms in place of O in amorphous In–Ga–Zn oxide (In:Ga:Zn = 1:2:1), from site to site", "method": "Plane-wave PAW DFT in our DFT code, at the one k-point (¼, ¼, ¼) and at the film's own fixed lattice. r²SCAN found the structures, with the middle of a smooth cutoff at 330 eV in the searches and then at 540 eV. HSE06, DD-PBE0 and HISS are single points at those structures, at 510 eV. DD-PBE0 has 1/ε∞ = 0.287 of exact exchange, by the film's calculated ε∞, and HISS is a double range-separated hybrid. An even number of electrons was relaxed without spin, and then tested for a lower magnetic state in r²SCAN, but not in the hybrids. \"HSE06, relaxed\" is no single point, but has each structure converged again in HSE06. At each charge DFT relaxed starting structures about the site. Where a first round of those gave a form of the wanted sort, with an even number of electrons, a learned potential proposed more. The lowest form of that sort was taken, which needn't be the lowest in the cell. Where hops were searched, it then settled, step by step, into any lower minimum that it reaches with its charge kept, either over less than 0.2 eV or, if that minimum is no hop away, by a way no higher than its lowest hop. The film wasn't annealed about it. At +1 it's the ion Cl⁻ at the chosen O's site, or within 2.5 Å of it. At −1, r²SCAN searched for a form that traps two further electrons on metals, of which one lies within 4.2 Å of that site or of the ion. Where there is none, or the level (+1/−1) lies over the conduction edge, it's a shallow donor as far as this search shows, and any such trap is at most metastable. Its starts had the ion at or beside its site, so that form and level are for an ion that has had no time to diffuse away. Parting into a neutral vacancy and a distant ion is often lower, and is estimated apart, where both were calculated. That adds the vacancy's formation energy to that of the added ion that is its cell's lowest in r²SCAN, with no interaction or barrier. Charge 0 wasn't searched, since all three traps of one electron that we tested gave it to the band in a larger cell. A formation energy has the Fermi level at the same method's conduction edge, counts Cl from ½Cl₂ and O from ½O₂ at rest, and has Kumagai and Oba's correction for a charge's images. A level (q/q′) is the Fermi level at which those charges' lowest forms tie. Unless they say otherwise, levels are counted from the same method's conduction edge in the perfect cell, with its atoms at rest, so a positive one is in the band. The valence edge is that cell's highest filled level, and a level under it means that the holes would rather be in the band. Two charges' forms may lie at different places, and what is calculated from both then includes the energy of that move. The edges are from a 2×2×2 mesh through Γ. Electrons that spread over more than a quarter of the atoms are the band's, and give no value. Atoms' charges and spins, lengths and harmonic wavenumbers are r²SCAN's, the last with all but the defect's own atoms held. A free energy adds the ideal gases, those atoms' modes and an O₂'s spin states, less the chosen O's three modes for each O of the film that those atoms include or replace, and no other change in the film's vibrations or edges. To see whether the glass itself had relaxed, each of r²SCAN's forms was undone and relaxed, which can miss a gain. A form one hop away wasn't, and may include one. It's the end of a hop that was recorded, and others may end lower. In, Ga and Zn count as bonded to O, F or N within 2.65, 2.35 and 2.5 Å, and to Cl within 0.35 more. Two anions are bonded within 2.1 Å, or 2.3 with Cl. A metal's count of O leaves out an added O₂. Its bond to O is broken or made if it passes that length by 0.15 Å on both sides. Coordinates are in Å from the middle of the defect's anions, or from the O that has most of a lone hole, as are a form's distances to the chosen site and to other forms. The film's change leaves out any atom that is added or taken out, with its bonds.", "film's_making": "The film is modelled by 8 cubic, periodic and stoichiometric cells of 171 atoms, with no surface and no hydrogen of their own. A learned potential cooled each from a melt, at 10 K/ps from 1,900 to 700 K, at no pressure. r²SCAN relaxed the cells to zero pressure, though a cube keeps a shear stress of about 1 GPa, and aged them: it put a vacancy (neutral, and +2) or a proton at each O, or a hydride beside each metal atom, relaxed, undid that and relaxed again, and kept any form that was over 0.04 eV lower with no O–O or metal–metal bond. A wider search can still find lower ones. A sputtered or ALD film isn't made so, and its structure may differ.", "known_errors": "At 30 sites of ten such defects in three compositions, r²SCAN's search was repeated with up to twice the starts and other random shakes. Of their 55 forms, 51 kept their energy within 0.05 eV. The other four differed by 0.3 to 0.5 eV (20 to 35% of r²SCAN's mean gap), two each way, so a search can miss a lower form. The two that fell were among the five traps beside F or Cl, so the level (+1/−1) may well be too high, there by 0.15 eV. In cells four times as large, relaxed again in r²SCAN at the lower cutoff and with no new search, 55 formation energies moved by 0.13 eV, and 39 levels by 0.12 (root mean squares; both about 9% of that gap). Those of charged added O, of two holes and of two trapped electrons moved by up to 0.5. At the same structures, 16 r²SCAN levels differed in VASP by 0.04 eV, and 47 formation energies by 0.08 (root mean squares; 3 and 6% of that gap). At 15 sites this defect's formation energy at +1 was higher there, by 0.13 eV (9%) on average, for a reason that we haven't traced. From each method's conduction edge, 27 two-electron levels of added O, and of N, F or Cl in an O's place, lay on average 0.60 eV higher in r²SCAN than in the RPA with G₀W₀'s edge, and 0.42 higher in HSE06 (20 and 14% of G₀W₀'s gap). DD-PBE0's and HISS's differed from the RPA's by 2 and 4% of it (root mean squares).", "lab_check": "No energy or level of this defect in an amorphous film was compared with a measurement, so those and their trends with composition are unchecked. In crystals, the enthalpies of making ZnCl₂, GaCl₃ and InCl₃ from their metals' oxides and Cl₂, with O₂ given off, were compared with measured ones, at 298 K and with r²SCAN's harmonic modes. HSE06's were 0.06 eV off for each Cl (a root mean square; 25% of these small enthalpies), within our bar of 0.2 eV, r²SCAN's 28%, DD-PBE0's 24% and HISS's 9%. HSE06's changes between metals were off by 12% of the measured changes, within our bar of 50%. None has dispersion, which would lower these open crystals, so errors may cancel there. HSE06's gap of amorphous InGaZnO₄ is 21% under measured ones, and DD-PBE0's and HISS's are 8 to 9% over.", "cell": {"atoms": "In18 Ga36 Zn18 O99", "side_Å": 12.88, "film's_density_g/cm³": 5.66}, "site": "cell 2, site 126 (InGaZn), an O that was chosen at random, apart from its cell's others, though its defect then led to a lower form of the cell", "that_O_in_the_perfect_film": {"its_metals_(and_how_many_O_each_has)": "Ga at 1.89 Å (5 O), Zn at 1.91 Å (5 O), In at 2.06 Å (5 O)", "Bader_charge_e": -1.29, "electron's_potential_energy_over_the_mean_at_O_eV": 0.43, "atoms_within_3.5_Å_of_it_xyz": "O 0.00 0.00 0.00; Ga 0.14 -1.12 -1.51; Zn -1.82 0.57 0.03; In 2.00 0.09 0.48; O -1.83 -1.23 -1.34; O 2.13 -0.83 -1.49; O 1.66 -1.79 1.53; O -1.93 2.26 -0.99; O 0.17 -2.99 -1.17; O 0.17 -0.19 -3.23; O 2.18 1.90 1.53; Ga 0.15 -2.25 2.38"}, "cell's_gap_eV": {"r²SCAN": 1.7, "HSE06": 2.83, "DD-PBE0": 3.89, "HISS": 3.74, "HSE06, relaxed": 2.86}, "calculated_static_permittivity_in_the_correction": 12.2, "charges": [{"charge": "+1", "starting_structures": "26", "it_is": "a chloride ion", "its_anions": [{"atom": "Cl", "its_metals_(and_how_many_O_each_has)": "Zn at 2.25 Å (3 O), In at 2.49 Å (4 O)", "Bader_charge_e": -0.62}], "from_the_chosen_site_Å": 1.27, "film's_change": {"furthest_move": "Ga by 0.73 Å", "move_over_0.5_Å": "1 Ga", "bonds_broken": "1 Ga–O and 1 Zn–O", "bonds_made": "1 Ga–O and 1 Zn–O"}, "atoms_within_3.5_Å_xyz": "Cl 0.00 0.00 0.00; Zn -1.72 -0.11 -1.45; In 2.34 -0.52 -0.67; O -2.37 1.53 0.70; O 2.57 1.36 0.30; Ga 0.38 -2.77 1.22; O 1.92 -2.38 0.36; O -0.11 -1.70 2.62; O -1.69 1.71 -2.16; Ga -1.42 2.18 2.07; O -1.29 -1.68 -2.59; O -1.18 -3.11 0.37", "its_own_atoms'_wavenumbers_cm⁻¹": [309, 192, 124], "formation_energy_eV": {"r²SCAN": 1.18, "HSE06": 1.55, "DD-PBE0": 1.98, "HISS": 1.98, "HSE06, relaxed": 1.55}, "of_which_the_images'_correction_in_r²SCAN_eV": 0.07, "to_add_for_a_free_energy_eV": {"against": "1 bar of Cl₂ and 0.2 bar of O₂", "100 °C": -0.04}}, {"charge": "−1", "starting_structures": "45, of which 23 shared their charge with a band, or had no bond to hold it", "it_is": "a chloride ion, with two electrons trapped near it", "its_anions": [{"atom": "Cl", "its_metals_(and_how_many_O_each_has)": "Zn at 2.28 Å (3 O), In at 2.58 Å (4 O)", "Bader_charge_e": -0.65}], "trapped_electrons": {"of_the_highest_filled_level": "Ga with 3 O has 24% (and gains 0.68 e), In with 4 O has 18% (and gains 0.48 e)", "closest_of_those_metals": "Ga–In at 2.62 Å, against 3.19 in the perfect film"}, "from_the_chosen_site_Å": 0.83, "film's_change": {"furthest_move": "O by 2.46 Å", "move_over_0.5_Å": "3 O, 2 In and 2 Ga", "bonds_broken": "2 In–O, 3 Ga–O and 1 Zn–O", "bonds_made": "1 In–O, 4 Ga–O and 1 Zn–O"}, "atoms_within_3.5_Å_xyz": "Cl 0.00 0.00 0.00; Zn -2.00 0.13 -1.07; In 2.36 0.34 -1.00; O 2.34 1.77 0.52; Ga 0.26 -2.54 1.59; O -1.62 -1.47 -2.26; O -0.57 -1.37 2.83; O -2.60 1.71 1.00; O -2.06 1.92 -1.82; O 1.94 -1.13 -2.51; Ga 0.23 -1.85 -2.92", "its_own_atoms'_wavenumbers_cm⁻¹": [271, 165, 105], "trapped_electrons'_Kohn–Sham_level_from_the_conduction_edge_eV": {"r²SCAN": -0.8, "HSE06": -1.47, "DD-PBE0": -2.43, "HISS": -2.07}, "formation_energy_eV": {"r²SCAN": 2.4, "HSE06": 2.39, "DD-PBE0": 1.98, "HISS": 2.38}, "of_which_the_images'_correction_in_r²SCAN_eV": 0.1, "to_add_for_a_free_energy_eV": {"against": "1 bar of Cl₂ and 0.2 bar of O₂"}}], "between_the_charges'_forms_in_r²SCAN_Å": {"+1 and −1": 0.5}, "levels_from_the_conduction_edge_eV": {"(+1/−1)": {"r²SCAN": 0.61, "HSE06": 0.42, "DD-PBE0": 0.0, "HISS": 0.2}}, "stablest_of_these_charges_at_the_conduction_edge,_before_any_hop": {"r²SCAN": "+1", "HSE06": "+1", "DD-PBE0": "+1", "HISS": "+1"}, "those_methods_agree_on_it": true, "notes": ["Adding this defect and undoing it lowered the cell by 1.01 eV in r²SCAN, so the search began again from the lower cell, in which the chosen O may have moved, and all values are counted from that.", "At charge −1, relaxing in HSE06 led to another structure, with a move of 1.1 Å, so that has no value.", "At charge −1, the film doesn't go back once the defect is undone, but in r²SCAN stays 1.28 eV over where it began.", "In r²SCAN, HSE06, DD-PBE0 and HISS it's a shallow donor here, unless the ion can leave its site behind, and this form at −1 is at most metastable."], "note_on_the_runs": "A run of rough relaxations has up to four, with the time of all and the steps of the longest.", "run_times": ["rough r²SCAN relaxations of a search, in our DFT code, 117 runs (171 atoms): 85 to 4,485 s each on 4 vCPUs (AMD EPYC, AMD EPYC 9755, Intel Xeon).", "relaxations with a learned potential, and not DFT, 3 runs (171 atoms): 6 to 8 s each on one shared H100.", "r²SCAN relaxation and single point, in our DFT code, 9 runs (171 atoms): 157 to 453 s each on 8 vCPUs (AMD EPYC, AMD EPYC 9755, Intel Xeon).", "single points in HSE06, DD-PBE0, HISS, with the search for lower states, in our DFT code, 5 runs (171 atoms): 39 to 64 s each on one H100.", "HSE06 relaxation and single point, in our DFT code, 5 runs (171 atoms): 22 to 28 s each on one H100.", "r²SCAN force constants by finite differences, in our DFT code, 6 runs (171 atoms): 258 to 463 s each on 8 vCPUs (AMD EPYC, Intel Xeon).", "the molecule Cl₂ in each method, with its modes, in our DFT code (2 atoms): 184 s on 8 vCPUs (Intel Xeon).", "the molecule O₂ in each method, in our DFT code (2 atoms): 88 s on one H200.", "rough r²SCAN relaxations of a search, in our DFT code (171 atoms): 62 s on 8 vCPUs (AMD EPYC).", "single points in r²SCAN, HSE06, DD-PBE0, HISS, with the search for lower states, in our DFT code (171 atoms): 125 s on one H100.", "single points in HSE06, with the search for lower states, in our DFT code (171 atoms): 42 s on one H100.", "r²SCAN relaxation and single point, in our DFT code (171 atoms): 14 s on one H200."]}